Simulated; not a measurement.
{"formula": "MgAl2Si2", "space_group": "P-3m1", "property": "Seebeck coefficient against doping and temperature", "of": {"carriers": "electrons"}, "method": {"name": "Boltzmann equation at a constant relaxation time, on r²SCAN's bands with spin–orbit coupling", "program": "The DFT code and BoltzTraP2 26.3.1", "known_error": "In our tests on six undoped semimetals at 300 K, it had the wrong sign in four, and missed the measured coefficients by 9 to 177 μV/K. In later tests with the DFT code on ScAs and WSi₂, whose bands overlap by over 1 eV, it had the right signs, and missed their small coefficients by up to 7 μV/K. Our only test on a doped crystal whose bands overlap by over 0.1 eV in r²SCAN was Cu₃SbSe₄, which is really a semiconductor, and there it missed measured coefficients by up to 340 μV/K."}, "notes": ["BoltzTraP2 interpolated the bands from 798 k-points that symmetry leaves distinct, and misses further points near the edges by about 8 meV.", "Each mass is that of one parabolic band with as many electrons and the same conductivity or Seebeck coefficient. Those are of the electrons alone, and count the undoped crystal's own among them.", "The values without an axis are for grains of all orientations side by side.", "While one sign of carrier conducts, the coefficient depends on how the relaxation time changes with energy, and not on its length. The second set of values has scattering in proportion to the density of states, which in doped crystals missed measurements by more, nearly always falling short, and sometimes had the wrong sign. Among undoped semimetals it had the measured sign in CoSi, NbP, NbAs, TaAs and ScAs, but on r²SCAN's bands not in Fe₂VAl.", "Doping only moves the Fermi level in the static crystal's bands, which is crude at 10²¹ per cm³. Phonon drag and polarons are left out, and whether the crystal can be so doped or so heated isn't calculated."], "caution": "Some of these results are doubtful; see the notes after them.", "values": {"net_doping_per_cm3": [1e+18, 1e+19, 1e+20, 1e+21], "seebeck_coefficient_microvolt_per_K": {"300 K": [-16, -16, -18, -27], "600 K": [-29, -29, -33, -52], "900 K": [-39, -40, -44, -70]}, "seebeck_coefficient_with_scattering_by_density_of_states_microvolt_per_K": {"300 K": [-18, -18, -22, -24], "600 K": [-29, -30, -34, -40], "900 K": [-34, -35, -38, -50]}, "seebeck_coefficient_by_axis_microvolt_per_K": {"a": {"300 K": [-27, -27, -29, -32], "600 K": [-47, -48, -51, -62], "900 K": [-61, -61, -66, -82]}, "c": {"300 K": [3, 3, 2, -10], "600 K": [6, 5, 3, -23], "900 K": [5, 5, 2, -31]}}, "conductivity_over_relaxation_time_1e18_per_ohm_m_s": {"300 K": [70, 70, 72, 110], "600 K": [76, 76, 78, 120], "900 K": [85, 85, 88, 130]}, "conductivity_over_relaxation_time_by_axis_1e18_per_ohm_m_s": {"a": {"300 K": [66, 66, 70, 130], "600 K": [74, 74, 77, 140], "900 K": [86, 86, 89, 150]}, "c": {"300 K": [76, 76, 76, 80], "600 K": [80, 79, 79, 86], "900 K": [84, 84, 84, 92]}}, "undoped_seebeck_coefficient_microvolt_per_K": {"300 K": -16, "600 K": -29, "900 K": -39}, "undoped_seebeck_coefficient_with_scattering_by_density_of_states_microvolt_per_K": {"300 K": -18, "600 K": -29, "900 K": -34}, "undoped_seebeck_coefficient_by_axis_microvolt_per_K": {"a": {"300 K": -27, "600 K": -47, "900 K": -61}, "c": {"300 K": 3, "600 K": 6, "900 K": 5}}, "undoped_conductivity_over_relaxation_time_1e18_per_ohm_m_s": {"300 K": 69, "600 K": 76, "900 K": 85}, "undoped_conductivity_over_relaxation_time_by_axis_1e18_per_ohm_m_s": {"a": {"300 K": 66, "600 K": 74, "900 K": 86}, "c": {"300 K": 76, "600 K": 80, "900 K": 84}}, "undoped_carriers_of_each_sign_per_cm3": {"300 K": 4.2e+20, "600 K": 4.6e+20, "900 K": 5.2e+20}, "fermi_level_above_the_conduction_band_bottom_eV": {"300 K": [0.29, 0.3, 0.31, 0.45], "600 K": [0.3, 0.3, 0.31, 0.45], "900 K": [0.3, 0.3, 0.31, 0.45]}, "conductivity_mass_in_electron_masses": {"300 K": [0.26, 0.26, 0.26, 0.27], "600 K": [0.26, 0.26, 0.26, 0.27], "900 K": [0.27, 0.27, 0.27, 0.28]}, "seebeck_mass_in_electron_masses": {"300 K": [1.0, 1.0, 1.0, 1.2], "600 K": [1.1, 1.1, 1.1, 1.2], "900 K": [1.1, 1.1, 1.1, 1.2]}, "highest_power_factor_over_relaxation_time_1e10_W_per_m_K2_s": {"300 K": 8.0, "600 K": 33, "900 K": 62}, "doping_at_that_power_factor_per_cm3": {"300 K": 1e+21, "600 K": 1e+21, "900 K": 1e+21}, "seebeck_coefficient_at_that_power_factor_microvolt_per_K": {"300 K": -27, "600 K": -52, "900 K": -70}, "overlap_of_these_bands_eV": 0.48}, "structure": {"cell": {"a": 4.065, "c": 6.668}, "sites": [["Mg", "1a", 0, 0, 0], ["Al", "2d", "1/3", "2/3", 0.3661], ["Si", "2d", "1/3", "2/3", 0.7543]], "relaxed_in": "r²SCAN", "starting_structure": "a calculated one from the Materials Project"}, "ground_state": {"method": "r²SCAN", "program": "dft", "energy_above_hull_meV_per_atom": 38, "magnetic_order": "none"}, "notes_on_the_results": {"notes": ["The undoped crystal's own electrons and holes change the coefficient by 10 μV/K or more up to 10²⁰ per cm³ at 300 K, up to 10²¹ at 600 K and up to 10²¹ at 900 K, and the second set's often at heavier doping and lower temperature too. Those values hang on the overlap, and on giving electrons and holes the same relaxation time. r²SCAN can close a real gap. HSE06 gives these bands no gap.", "The bands have an overlap of 0.48 eV, against an overlap of 0.48 eV without spin–orbit coupling. A narrow gap or an overlap can change much with the method, and these results with it.", "Within 0.3 eV of their bottom, the conduction bands have minima at K (2 valleys) and at M (3 valleys, 0.15 eV higher). Valleys with a barrier of under 15 meV between them count as one.", "If the real crystal has a gap, even HSE06 may leave it too narrow or closed, since the structure was relaxed without one, which can move the bonds that set it.", "The undoped values hang on the overlap, and the coefficient above all on the assumption that electrons and holes have the same relaxation time.", "The highest power factor is sought among the dopings of 10¹⁷ to 10²¹ per cm³ that give the coefficient the carriers' own sign, and leave the Fermi level within 0.5 eV of the overlap. At 300, 600 and 900 K it is still rising at one of those limits. At 300, 600 and 900 K its coefficient is under 100 μV/K in size, so the carriers' own conduction of heat would leave a poor thermoelectric."]}, "run_times": {"this_property": ["r²SCAN+SOC single point with band energies, 4 runs (5 atoms, 600 k-points): from 10 s (bands at 54 k-points) to 15 s (bands at 260 k-points) on 16 vCPUs (AMD EPYC), summing to 50 s.", "BoltzTraP2, band interpolation and Boltzmann transport (5 atoms, 8 bands, 798 irreducible k-points): 50 s on 4 vCPUs (AMD EPYC).", "BoltzTraP2, band interpolation and search for valleys (5 atoms, 8 bands, 798 irreducible k-points): 44 s on 4 vCPUs (AMD EPYC).", "Together these used 20 vCPU-minutes."]}}